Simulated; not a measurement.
{"formula": "Cs2HfTe3", "space_group": "Cmcm", "property": "orbital make-up of the electronic states", "method": {"name": "r²SCAN+rVV10, with Löwdin's projections of the states", "program": "our DFT code", "known_error": "In our tests on 61 crystals, our DFT code and VASP agreed within 0.05 eV on a centre and 1 point on a share nine times in ten, but another choice of orbitals often changes a share by 10 to 60% of itself, and typically moves a centre by 0.1 eV, or by 0.3 for an early metal's d and 0.7 for a metal's p."}, "notes": ["Our DFT code projects the states on free atoms' orbitals, made orthogonal by Löwdin's method, and our own script averages over energy, so counts and shares are approximate.", "A shell's centre is the mean energy of the middle 80% of its filled states, over all its element's atoms, and its marks are the means around their 10% and 90% points. Its count includes its share of the bonds, so a formally empty shell has one too.", "Energies are from the valence-band top, and states are counted down to −17 eV. A shell may have gaps between its marks, so its centre is a mean and needn't be a level. Weight in a distant band can pull a mark far out, and the centre too.", "The shares of the highest filled and the lowest empty state are means over any states that are degenerate with them. Those within 0.3 eV can differ, since a flatter band nearby can outweigh that state.", "The rest of the states lies in shells that aren't named, such as most elements' outer s, or in no orbital, as between the atoms. Most metals' empty p shells aren't projected on, so their neighbours' counts and shares take in part of that weight.", "The empty d shell of Cs isn't projected on, so the other atoms' shares take in part of that weight.", "These states are calculated without spin–orbit coupling, which would split Cs 5p, Hf 5d and Te 5p.", "The remaining notes are on the crystal's structure and ground state.", "The gap in r²SCAN+rVV10 is typically 20 to 30% too narrow, by our tests."], "values": {"filled_shells": {"Cs 5p": {"electrons_per_atom": 6.0, "centre_eV": -8.74, "lower_mark_eV": -9.1, "upper_mark_eV": -8.6}, "Hf 5d": {"electrons_per_atom": 2.8, "centre_eV": null, "lower_mark_eV": null, "upper_mark_eV": -1.1}, "Te 5s": {"electrons_per_atom": 1.8, "centre_eV": -10.33, "lower_mark_eV": -11.0, "upper_mark_eV": -8.7}, "Te 5p": {"electrons_per_atom": 4.8, "centre_eV": -1.74, "lower_mark_eV": -3.3, "upper_mark_eV": -0.6}}, "shares_within_0.3_eV_of_the_valence_band_top_percent": {"Te 5p": 88, "Hf 5d": 9, "the rest": 3}, "shares_within_0.3_eV_of_the_conduction_band_bottom_percent": {"Hf 5d": 78, "Te 5p": 9, "Te 5s": 2, "the rest": 12}, "shares_of_the_highest_filled_state_percent": {"Te 5p": 90, "Hf 5d": 8, "the rest": 2}, "shares_of_the_lowest_empty_state_percent": {"Hf 5d": 80, "Te 5p": 5, "Te 5s": 2, "the rest": 13}}, "structure": {"cell": {"a": 13.547, "b": 10.18, "c": 7.619}, "sites": [["Cs", "8g", 0.1505, 0.1697, 0.25], ["Hf", "4c", 0, 0.5806, 0.25], ["Te", "4c", 0, 0.8441, 0.25], ["Te", "8e", 0.3563, 0, 0]], "relaxed_in": "r²SCAN+rVV10", "starting_structure": "a calculated one, made by putting other elements into a structure from the Materials Project or the Crystallography Open Database and relaxing it with the learned potential PET-OMat"}, "ground_state": {"method": "r²SCAN+rVV10", "program": "our DFT code", "energy_above_hull_meV_per_atom": 0, "magnetic_order": "none"}, "notes_on_the_results": {"notes": ["Part of Hf 5d lies far down, among the s bands, which pull its lower mark down to −7.6 eV, and can pull its centre too, which comes out at −2.29 eV, so neither is given as a value.", "The highest energy at which Cs 5p holds most of the states is −8.42 eV, and the next band begins 4.15 eV above that."]}, "run_times": {"this_property": ["Our DFT code, r²SCAN+rVV10 single point with density of states (12 atoms, 36 k-points, 392-point k-mesh for the density of states): 27 s on 16 vCPUs (AMD EPYC)."]}}